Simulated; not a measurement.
{"formula": "BaHgSn2Cl8", "space_group": "P-1", "property": "orbital make-up of the electronic states", "method": {"name": "r²SCAN+rVV10, with Löwdin's projections of the states", "program": "our DFT code", "known_error": "In our tests on 61 crystals, our DFT code and VASP agreed within 0.05 eV on a centre and 1 point on a share nine times in ten, but another choice of orbitals often changes a share by 10 to 60% of itself, and typically moves a centre by 0.1 eV, or by 0.3 for an early metal's d and 0.7 for a metal's p."}, "notes": ["Our DFT code projects the states on free atoms' orbitals, made orthogonal by Löwdin's method, and our own script averages over energy, so counts and shares are approximate.", "A shell's centre is the mean energy of the middle 80% of its filled states, over all its element's atoms, and its marks are the means around their 10% and 90% points. Its count includes its share of the bonds, so a formally empty shell has one too.", "Energies are from the valence-band top, and states are counted down to −17 eV. A shell may have gaps between its marks, so its centre is a mean and needn't be a level. Weight in a distant band can pull a mark far out, and the centre too.", "The shares of the highest filled and the lowest empty state are means over any states that are degenerate with them. Those within 0.3 eV can differ, since a flatter band nearby can outweigh that state.", "The empty d shell of Ba is projected on for the shares, and not for the counts.", "The d shell of Ba is wide enough to take in part of the neighbours' states, so its weight in the filled states can be too high.", "These states are calculated without spin–orbit coupling, which would split Ba 5p, Hg 5d and Sn 5p.", "The remaining notes are on the crystal's structure and ground state.", "The gap of a halide in r²SCAN+rVV10 is typically 25 to 35% too narrow, by our tests."], "caution": "Some of these results are doubtful; see the notes after them.", "structure": {"cell": {"a": 5.177, "b": 7.452, "c": 9.093, "alpha": 88.41, "beta": 87.21, "gamma": 87.61}, "sites": [["Ba", "1a", 0, 0, 0], ["Hg", "1b", 0, 0, 0.5], ["Sn", "2i", 0.5741, 0.503, 0.7279], ["Cl", "2i", 0.2833, 0.9382, 0.2989], ["Cl", "2i", 0.1942, 0.7381, 0.7443], ["Cl", "2i", 0.3932, 0.2851, 0.9611], ["Cl", "2i", 0.2637, 0.3447, 0.5611]], "relaxed_in": "r²SCAN+rVV10", "starting_structure": "a calculated one from the Alexandria database"}, "values": {"filled_shells": {"Ba 5p": {"electrons_per_atom": 6.0, "centre_eV": -11.69, "lower_mark_eV": -12.1, "upper_mark_eV": -11.6}, "Hg 5d": {"electrons_per_atom": 9.9, "centre_eV": -6.06, "lower_mark_eV": -6.9, "upper_mark_eV": -4.4}, "Sn 5s": {"electrons_per_atom": 1.9, "centre_eV": -4.05, "lower_mark_eV": -7.5, "upper_mark_eV": -0.1}, "Sn 5p": {"electrons_per_atom": 1.4, "centre_eV": null, "lower_mark_eV": null, "upper_mark_eV": -0.6}, "Cl 3p": {"electrons_per_atom": 5.6, "centre_eV": -2.13, "lower_mark_eV": -4.2, "upper_mark_eV": -0.9}}, "shares_within_0.3_eV_of_the_valence_band_top_percent": {"Cl 3p": 59, "Sn 5s": 30, "Sn 5p": 9, "Ba 5d": 1, "the rest": 1}, "shares_within_0.3_eV_of_the_conduction_band_bottom_percent": {"Cl 3p": 33, "Sn 5p": 7, "Hg 5d": 3, "Ba 5d": 2, "the rest": 55}, "shares_of_the_highest_filled_state_percent": {"Cl 3p": 58, "Sn 5s": 31, "Sn 5p": 9, "Hg 5d": 1, "the rest": 1}, "shares_of_the_lowest_empty_state_percent": {"Cl 3p": 26, "Sn 5p": 20, "Hg 5d": 3, "Ba 5d": 2, "the rest": 49}}, "ground_state": {"method": "r²SCAN+rVV10", "program": "our DFT code", "energy_above_hull_meV_per_atom": 81, "magnetic_order": "none"}, "notes_on_the_results": {"notes": ["Part of Sn 5p lies far down, among the s bands, which pull its lower mark down to −14.4 eV, and can pull its centre too, which comes out at −4.30 eV, so neither is given as a value.", "The highest energy at which Ba 5p holds most of the states is −11.56 eV, and the next band begins 4.45 eV above that.", "The rest of the states lies in shells that aren't named, such as most elements' outer s, or in no orbital, as between the atoms. At the conduction-band bottom it is so large that the named shells are a poor description. Most metals' empty p shells aren't projected on, so their neighbours' counts and shares take in part of that weight.", "The remaining notes are on the crystal's structure and ground state.", "The crystal's relaxation moved far from the starting structure.", "Started from a learned potential's guess instead, DFT relaxes the crystal into another form, with space group P-1 and 29.90 Å³ per atom, which is 25 meV per atom lower, and which the energy above the hull doesn't count."]}, "run_times": {"this_property": ["Our DFT code, r²SCAN+rVV10 single point with density of states, 2 runs (12 atoms, 60 k-points, 528-point k-mesh for the density of states): 23 to 52 s each on 16 vCPUs.", "Of these, the runs added for the analysis of the shells (methods run: r²SCAN+rVV10) used 6.1 vCPU-minutes.", "Of these, the runs added for the analysis of the band edges (methods run: r²SCAN+rVV10) used 14 vCPU-minutes.", "A calculation may also rest on runs that weren't added for it."]}}